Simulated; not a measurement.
{"fragment": "CH3C(O)NCH", "formula": "C3H4NO", "face": "Ru(10-15)", "about": "Part of a network of reactions for the thermal atomic layer deposition of Ru on itself. The slab was cut from the crystal at rev-vdW-DF2's lattice (a = 2.711, c = 4.276 Å), and is 7.2 Å thick, with its lowest 50% of atoms held. It has narrow (0001) terraces, between steps of both close-packed sorts. In rev-vdW-DF2's tests of this slab with Cl, CO and an adatom, a finer k-mesh than the energies' moved an energy of adsorption by up to 0.01 eV (0.6%), a wider cell (where the site was the same) by 0.01 eV (0.6%), and more held layers by 0.13 eV (7.0%), where the percentages are of those energies' mean size.", "method": "Plane-wave PAW DFT. rev-vdW-DF2 made the structures and vibrations, from starts that learned potentials proposed, and r²SCAN+rVV10, optB88-vdW and RPBE are single points on those structures. optB88-vdW is close kin to rev-vdW-DF2, so their agreement shows little, and RPBE has no dispersion, so it binds large fragments too weakly. A star marks what is adsorbed. Each fragment is alone in its cell on a clean face, where a film that grows is crowded and rough. Energies are electronic, with no zero-point energy unless they say so. The slab is Ru80, with its lowest 40 atoms held, in a cell of 1.35 nm² by 25 Å, with a dipole correction. Its k-mesh is 2×2 shifted for structures and 3×3 for energies, which are extrapolated from a Gaussian smearing of 0.2 eV. Each energy had a search for lower electronic states. rev-vdW-DF2's also tested for a magnet, and the other methods have spin only where it found one. Free molecules and solids were relaxed in rev-vdW-DF2 too, in cells and meshes of their own, and each method has one cutoff for them and the slab. Atoms count as bonded within 1.22 times the sum of their covalent radii plus 0.1 Å, and hollows of different stacking aren't told apart. Wavenumbers are with the slab held still, so by the reduced mass the stretch of a bond to one of its atoms is too low, by up to about half where that atom is much the lighter.", "search": "The learned potential PET-MAD relaxed 112 starts, which were made by docking it at random sites. It then tried 96 changes to the lowest. Another learned potential relaxed 144 more starts. DFT relaxed 5 of the proposed structures.", "known_errors": ["Against 9 binding energies of H, O and small molecules on Ru, Rh and Ir, derived from measurements, the mean absolute error was 0.33 eV (29% of the mean size) in rev-vdW-DF2, 0.49 (43%) in r²SCAN+rVV10, 0.33 (29%) in optB88-vdW and 0.29 (25%) in RPBE. In rev-vdW-DF2, all of them were too strong. RPBE's error is mostly that of NH₃ and two alkanes, which it binds too weakly or not at all. In rev-vdW-DF2, 7 differences between them of over 0.2 eV (0.61 on average) were 25% off, and 100% had the right sign. So rev-vdW-DF2 missed our pass mark (0.2 eV and 25%, with differences under 50% off and 85% right in sign). Trends between faces are barely tested. No measured case had a halogen, a precursor or a large ligand, or was on Mo or a compound.", "A random 75 early fragments were searched again, about three times as hard and from another seed. In rev-vdW-DF2 that found a state over 0.1 eV lower (3% of a mean formation energy) in 6 of them, by at most 0.8 eV. The larger ones among them had had about 50 to 65 starts on PET-MAD, where later ones have 112."], "first_starts_that_became_something_else_on_PET-MAD": {"CH3CO* + HCN*": 1}, "formation_energy_eV": {"reaction": "3 CH4(g) + NH3(g) + H2O(g) → CH3C(O)NCH* + 6.5 H2(g)", "rev-vdW-DF2": 2.35, "r²SCAN+rVV10": 2.72, "optB88-vdW": 2.27, "RPBE": 3.95, "range": "1.68 eV, 60% of their mean size (0.45 eV without RPBE)", "signs": "agree"}, "in_rev-vdW-DF2": {"bonded": "C to 2 Ru; N to 1 Ru; O to 1 Ru", "bonds_to_the_slab_Å": {"C1–Ru(s)": [2.12, 2.12], "N3–Ru(s)": [2.06], "O9–Ru(s)": [2.03]}, "own_bonds_Å": {"C1–H2": 1.11, "C1–N3": 1.4, "N3–C4": 1.33, "C4–C5": 1.5, "C5–H6": 1.1, "C5–H7": 1.09, "C5–H8": 1.1, "C4–O9": 1.29}, "bader_charge_e": -0.81, "bader_charges_e": {"C1": 0.05, "H2": 0.04, "N3": -1.17, "C4": 1.26, "C5": 0.03, "H6": 0.03, "H7": 0.04, "H8": 0.03, "O9": -1.11}, "work_function_eV": {"clean": 4.87, "with_it": 4.44}, "d_band_centre_of_the_bonded_atoms_when_clean_eV": -1.39, "largest_move_of_a_slab_atom_Å": 0.11, "wavenumbers_cm-1": "52 108 149 186 217 221 282 343 488 528 547 615 622 851 991 1001 1113 1142 1339 1343 1370 1426 1433 2903 2945 2999 3064", "poses_and_their_eV_above_it_on_the_structures_mesh": [["C to 2 Ru; N to 1 Ru; O to 1 Ru", 0.0], ["C to 2 Ru; N to 2 Ru; O to 1 Ru", 0.04], ["C to 2 Ru; N to 2 Ru; O to 1 Ru", 0.11], ["C to 2 Ru; N to 2 Ru; O to 1 Ru", 0.21], ["C to 3 Ru; H to 1 Ru; N to 1 Ru; O to 1 Ru", 0.22]], "structure_Å": "C1 0.00 0.00 1.32; H2 -0.36 -0.03 2.36; N3 1.38 0.15 1.11; C4 2.37 0.26 1.99; C5 2.06 0.22 3.46; H6 1.38 1.04 3.74; H7 3.00 0.32 4.03; H8 1.57 -0.73 3.73; O9 3.60 0.39 1.65; Ru(s) -1.02 1.23 -0.07; Ru(s) -0.74 -1.42 -0.07; Ru(s) 1.26 0.14 -0.94; Ru(s) 4.88 0.53 0.07"}, "run_times": ["a search for a fragment's poses with the learned potential PET-MAD (89 atoms): 896 s on 16 vCPUs (Intel Xeon).", "relaxations with a learned potential, and not DFT (89 atoms): 30 s on one shared H100.", "rev-vdW-DF2 relaxation of a slab, 6 runs (80 to 89 atoms): 45 to 441 s each on 16 vCPUs (AMD EPYC, Intel Xeon).", "rev-vdW-DF2 single point on a slab, with a search for lower electronic states, 4 runs (80 to 89 atoms): 31 to 1,110 s each on 16 vCPUs (AMD EPYC, Intel Xeon).", "r²SCAN+rVV10 single point on a slab, with a search for lower electronic states, 2 runs (80 to 89 atoms): 170 to 346 s each on 16 vCPUs (AMD EPYC, Intel Xeon).", "optB88-vdW single point on a slab, with a search for lower electronic states, 2 runs (80 to 89 atoms): 45 to 146 s each on 16 vCPUs (AMD EPYC, Intel Xeon).", "RPBE single point on a slab, with a search for lower electronic states, 2 runs (80 to 89 atoms): 39 to 66 s each on 16 vCPUs (AMD EPYC).", "rev-vdW-DF2 force constants of an adsorbate by finite differences in the DFT code, 2 runs (89 atoms): 744 to 2,106 s each on 16 vCPUs (Intel Xeon)."]}